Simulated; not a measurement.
{"formula": "LaOSe", "space_group": "Cmce", "property": "effective masses", "method": {"name": "r²SCAN without spin–orbit coupling or phonons, as the bare bands' conductivity masses, averaged over each edge's carriers at 300 K", "program": "The DFT code and BoltzTraP2 26.3.1", "known_error": "In our tests against HSE06 with spin–orbit coupling, r²SCAN's mean masses were 8% off for the electrons of 12 semiconductors and 13% off for the holes of nine, which were mostly too light."}, "notes": ["A carrier's mass is the harmonic mean over directions.", "The distance to the next band is the least at one k-point, among the states within 0.1 eV of the edge.", "Coordinates of k are in the reciprocal axes of the conventional cell."], "structure": {"cell": {"a": 13.621, "b": 6.086, "c": 6.082}, "sites": [["La", "8d", 0.1666, 0, 0], ["O", "8e", 0.25, 0.2432, 0.25], ["Se", "8f", 0, 0.1385, 0.6392]], "relaxed_in": "r²SCAN", "starting_structure": "a calculated one, made by putting other elements into a structure from the Materials Project or the Crystallography Open Database and relaxing it with the learned potential PET-OMat"}, "values": {"electron_mass_mₑ": 0.52, "electron_masses_by_direction_mₑ": {"along c": 0.34, "along b": 0.35, "along a": 15}, "electron_density_of_states_mass_mₑ": 4.9, "effective_density_of_conduction_states_at_300_K_per_cm3": 2.7e+20, "conduction_bottom_at": "near k = (0.97, 0.26, 0.25)", "distance_to_the_next_conduction_band_eV": 0.0, "hole_mass_mₑ": 0.58, "hole_masses_by_direction_mₑ": {"along b": 0.39, "along c": 0.39, "along a": 26}, "hole_density_of_states_mass_mₑ": 1.4, "effective_density_of_valence_states_at_300_K_per_cm3": 4.2e+19, "valence_top_at": "zone-boundary point k = (1, 0, 0)", "distance_to_the_next_valence_band_eV": 1.82}, "ground_state": {"method": "r²SCAN", "program": "dft", "energy_above_hull_meV_per_atom": 29, "magnetic_order": "none"}, "notes_on_the_results": {"notes": ["The remaining notes are on the crystal's structure and ground state.", "At its size, the gap in r²SCAN is typically 20 to 40% too narrow, by our tests, and can be under half the real one."]}, "run_times": {"this_property": ["r²SCAN single point with band energies, 2 runs (12 atoms, 96 k-points): 15 s (bands at 2 k-points) and 19 s (bands at 42 k-points) on 4 vCPUs (AMD EPYC).", "r²SCAN single point with band energies, 5 runs (12 atoms, 96 k-points): from 14 s (bands at 264 k-points) to 22 s (bands at 320 k-points) on 16 vCPUs (AMD EPYC), summing to 93 s.", "BoltzTraP2, band interpolation and Boltzmann transport (12 atoms, 3 bands, 791 irreducible k-points): 21 s on 4 vCPUs (AMD EPYC).", "Together these used 28 vCPU-minutes."]}}